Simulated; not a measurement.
{"formula": "C12H12CdCl2N2O2", "space_group": "P-1", "property": "Seebeck coefficient against doping and temperature", "of": {"carriers": "holes"}, "method": {"name": "Boltzmann equation at a constant relaxation time, on r²SCAN's bands with spin–orbit coupling and without rVV10", "program": "The DFT code and BoltzTraP2 26.3.1", "known_error": "In our only tests with gaps over 1 eV in r²SCAN, on three oxides and TiCoSb, whose gaps reach 2.2 eV, it fell short of all 14 measured coefficients, typically by a third. Our checks add no k-points between the lines that a note describes, so a value can occasionally be off by several times what they show, above all where many bands cross near an edge, as in a supercell."}, "notes": ["Each mass is that of one parabolic band with as many holes and the same conductivity or Seebeck coefficient.", "The values without an axis are for grains of all orientations side by side. In so low a symmetry the axes are the conductivity's principal ones, which are found anew at each doping and temperature.", "While one sign of carrier conducts, the coefficient depends on how the relaxation time changes with energy, and not on its length. The second set of values has scattering in proportion to the density of states, which in doped crystals missed measurements by more, nearly always falling short, and sometimes had the wrong sign.", "The highest power factor is sought among the dopings of 10¹⁷ to 10²¹ per cm³ that give the coefficient the carriers' own sign, and leave the Fermi level within 0.5 eV of the gap.", "Doping only moves the Fermi level in the static crystal's bands, which is crude at 10²¹ per cm³. Phonon drag and polarons are left out, and whether the crystal can be so doped or so heated isn't calculated.", "The remaining notes are on the crystal's structure and ground state.", "The gap in r²SCAN+rVV10 is typically 20 to 30% too narrow, by our tests."], "structure": {"cell": {"a": 3.853, "b": 7.893, "c": 9.94, "alpha": 84.09, "beta": 82.65, "gamma": 83.68}, "sites": [["N", "2i", 0.0152, 0.2154, 0.8044], ["H", "2i", 0.0288, 0.6018, 0.0533], ["H", "2i", 0.0793, 0.9075, 0.6972], ["H", "2i", 0.1955, 0.5969, 0.766], ["H", "2i", 0.184, 0.41, 0.3173], ["H", "2i", 0.4068, 0.6062, 0.1332], ["H", "2i", 0.3437, 0.7023, 0.5309], ["Cd", "1a", 0, 0, 0], ["C", "2i", 0.0201, 0.5129, 0.7345], ["C", "2i", 0.1206, 0.6152, 0.1507], ["C", "2i", 0.1922, 0.2409, 0.6866], ["C", "2i", 0.2687, 0.9464, 0.6127], ["C", "2i", 0.3564, 0.1147, 0.5943], ["C", "2i", 0.4128, 0.8327, 0.519], ["O", "2i", 0.2223, 0.4048, 0.6365], ["Cl", "2i", 0.4186, 0.178, 0.1001]], "relaxed_in": "r²SCAN+rVV10", "starting_structure": "a measured one from the Crystallography Open Database"}, "values": {"net_doping_per_cm3": [1e+18, 1e+19, 1e+20, 1e+21], "seebeck_coefficient_microvolt_per_K": {"300 K": [682, 483, 286, 101], "600 K": [742, 544, 346, 149], "900 K": [772, 574, 376, 177]}, "seebeck_coefficient_with_scattering_by_density_of_states_microvolt_per_K": {"300 K": [642, 443, 248, 82], "600 K": [731, 532, 336, 151], "900 K": [774, 576, 378, 185]}, "seebeck_coefficient_by_axis_microvolt_per_K": {"best conducting": {"300 K": [674, 476, 279, 98], "600 K": [744, 545, 348, 154], "900 K": [776, 577, 379, 181]}, "second": {"300 K": [693, 495, 298, 110], "600 K": [740, 542, 343, 139], "900 K": [764, 565, 366, 164]}, "third": {"300 K": [690, 491, 292, 89], "600 K": [740, 542, 343, 145], "900 K": [780, 582, 384, 190]}}, "conductivity_over_relaxation_time_1e18_per_ohm_m_s": {"300 K": [0.0057, 0.057, 0.55, 4.3], "600 K": [0.0039, 0.039, 0.39, 3.3], "900 K": [0.0031, 0.031, 0.3, 2.7]}, "conductivity_over_relaxation_time_by_axis_1e18_per_ohm_m_s": {"best conducting": {"300 K": [0.01, 0.1, 0.98, 7.3], "600 K": [0.0068, 0.068, 0.67, 5.8], "900 K": [0.0054, 0.054, 0.53, 4.8]}, "second": {"300 K": [0.0053, 0.053, 0.52, 4.5], "600 K": [0.0038, 0.038, 0.38, 3.3], "900 K": [0.0029, 0.029, 0.29, 2.5]}, "third": {"300 K": [0.0017, 0.017, 0.17, 1.2], "600 K": [0.0012, 0.012, 0.12, 0.95], "900 K": [0.00092, 0.0092, 0.091, 0.8]}}, "fermi_level_below_the_valence_band_top_eV": {"300 K": [-0.15, -0.09, -0.03, 0.05], "600 K": [-0.35, -0.23, -0.11, 0.02], "900 K": [-0.57, -0.39, -0.21, -0.02]}, "conductivity_mass_in_electron_masses": {"300 K": [4.9, 5.0, 5.1, 6.5], "600 K": [7.1, 7.2, 7.3, 8.4], "900 K": [9.2, 9.2, 9.3, 10]}, "seebeck_mass_in_electron_masses": {"300 K": [4.3, 4.3, 4.2, 3.6], "600 K": [3.4, 3.4, 3.4, 3.0], "900 K": [2.9, 2.9, 2.9, 2.6]}, "highest_power_factor_over_relaxation_time_1e10_W_per_m_K2_s": {"300 K": 6.0, "600 K": 7.9, "900 K": 8.5}, "doping_at_that_power_factor_per_cm3": {"300 K": 4e+20, "600 K": 6e+20, "900 K": 8e+20}, "seebeck_coefficient_at_that_power_factor_microvolt_per_K": {"300 K": 182, "600 K": 191, "900 K": 193}, "gap_of_these_bands_eV": 2.89}, "ground_state": {"method": "r²SCAN+rVV10", "program": "dft", "energy_above_hull_meV_per_atom": 215, "magnetic_order": "none"}, "notes_on_the_results": {"notes": ["The bands have a gap of 2.89 eV, against a gap of 2.89 eV without spin–orbit coupling.", "Within 0.3 eV of their top, the valence bands have maxima at the zone-boundary point k = (0.5, 0, 0) (one valley). Here k is in the reciprocal axes of the conventional cell. Valleys with a barrier of under 15 meV between them count as one. Where two bands cross, the interpolation can make the crossing look like a valley.", "The sums count the calculated bands' states within 1.2 eV of the band edges, with BoltzTraP2's limit on the Fermi function's argument (fd._FD_XMAX) set to 60. For the second set, our script finds the mean squared velocity at each energy in bins of 0.005 meV, on up to eight randomly shifted k-meshes.", "BoltzTraP2 interpolated the bands from 753 k-points that symmetry leaves distinct, and misses further points near the edges by about 1 meV. The crystal's lattice planes lie up to 9.8 Å apart, so each k-point near a band edge was put on a line of 12 across the zone, at right angles to those planes. As a check, the sums were repeated with lines of half as many, and with a Fourier series that is smoother from one line to the next, each time with other random shifts. That changes the given tables of Seebeck coefficients and conductivities by 1% or less, with a coefficient's size taken as at least 86 μV/K and at most 500."]}, "run_times": {"this_property": ["r²SCAN single point, 2 runs (31 atoms): 6 s (36 k-points) and 13 s (144 k-points) on 16 vCPUs (AMD EPYC).", "r²SCAN single point with band energies, 3 runs (31 atoms, 36 k-points): from 7 s (bands at 15 k-points) to 15 s (bands at 129 k-points) on 16 vCPUs (AMD EPYC), summing to 31 s.", "r²SCAN+SOC single point with band energies, 2 runs (31 atoms, 36 k-points): 35 s (bands at 73 k-points) and 59 s (bands at 183 k-points) on 16 vCPUs (AMD EPYC).", "r²SCAN+SOC single point with band energies, 3 runs (31 atoms, 36 k-points, bands at 181 k-points): 55 s to 2.1 min each on 16 vCPUs (Intel Xeon), summing to 5.0 min.", "BoltzTraP2, band interpolation and Boltzmann transport, 3 runs (31 atoms, 8 bands): from 8 s (378 irreducible k-points) to 12 s (753 irreducible k-points) on 4 vCPUs (AMD EPYC), summing to 31 s.", "BoltzTraP2, band interpolation and search for valleys (31 atoms, 8 bands, 216 irreducible k-points): 2 s on 4 vCPUs (Intel Xeon).", "Together these used 2.0 vCPU-hours."]}}